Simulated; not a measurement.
{"formula": "Ga2S3", "space_group": "Cc", "property": "point defect", "of": {"defect": "S vacancy", "site": ["S", "4a", 0.202, 0.0894, 0.6343]}, "method": {"name": "DD-RSH-CAM supercell at one k-point, with the atoms held where r²SCAN left them after a search in PBEsol, and corrected for its size", "program": "VASP 6.6.1, with our DFT code for the band gap and the permittivities, and pydefect 0.10.1 for the correction", "known_error": "Seven anion vacancies' levels were 0.2 eV from measured ones on average."}, "notes": ["Only the nearest neighbours are listed, so longer bonds may be left out.", "The remaining notes are on the crystal's structure and ground state.", "The gap in r²SCAN is typically 20 to 30% too narrow, by our tests."], "structure": {"cell": {"a": 11.254, "b": 6.459, "c": 7.059, "beta": 121.07}, "sites": [["Ga", "4a", 0, 0.0663, 0], ["Ga", "4a", 0.159, 0.4024, 0.4902], ["S", "4a", 0.0304, 0.4128, 0.1076], ["S", "4a", 0.202, 0.0894, 0.6343], ["S", "4a", 0.3631, 0.4129, 0.117]], "relaxed_in": "r²SCAN", "starting_structure": "a measured one from the Crystallography Open Database"}, "values": {"host_band_gap_eV": 3.52, "stable_charges": [2, 0, -2], "further_charges_may_be_stable": true, "transition_levels": [{"charges": "+2/0", "above_valence_band_eV": 0.98, "below_conduction_band_eV": 2.54}, {"charges": "0/-2", "above_valence_band_eV": 2.95, "below_conduction_band_eV": 0.57}]}, "ground_state": {"method": "r²SCAN", "program": "our DFT code", "energy_above_hull_meV_per_atom": 0, "magnetic_order": "none"}, "notes_on_the_results": {"notes": ["Charges from +2 to −2 were calculated, in a supercell of 50 atoms whose images lie 9.7 Å apart. There, at one mean-value k-point, away from Γ, VASP relaxed 16 defect structures with PBEsol, and then, with r²SCAN, the best at each charge that the defect held. A relaxation stops, often at its first step in the second functional, once it is predicted to gain under 4 meV more in the first or 8 meV in the second, and that gain is counted. One that runs out of steps may have up to 50 meV left. The size correction (after Kumagai and Oba) uses a static permittivity of 7.8 to 11.7 by axis. Of three sites it is on the one that is lowest at a charge of +2, by 0.08 and 0.72 eV in PBEsol. Its other charges were started only there, and on another site its levels may differ.", "VASP then ran DD-RSH-CAM on five of the defect's structures and on the perfect cell, with the atoms held. Those are the states that were stable in r²SCAN or might become so, and the hybrid hasn't tested any other charge. The valence-band top is the perfect cell's highest level, moved by r²SCAN's step from its k-point to the true top, and the gap of 3.5 eV is DD-RSH-CAM's by our DFT code. DD-RSH-CAM's share of exact exchange falls from 100% at short range to 18% at long range, which is the inverse of the crystal's electronic permittivity, and is half way between at 0.4 Å.", "As the Fermi level rises through the gap, the defect's charge goes from +2 to 0, then −2. (+2/0) lies 0.98 eV above the valence-band top and 2.54 eV below the conduction-band bottom. It takes more than one electron at once (negative U), and there the charge +1 lies 0.50 eV higher. (0/−2) lies 2.95 eV above the valence-band top and 0.57 eV below the conduction-band bottom. It takes more than one electron at once, but there the charge −1 lies 0.04 eV higher, so near that a negative U isn't shown.", "Counting from the valence-band top, the study from r²SCAN's energies, in HSE06's gap of 2.9 eV, has (+2/0) at 0.52 eV; (0/−1) at 2.44 eV; (−1/−2) at 2.48 eV. That puts (+2/0) 2.43 eV, (0/−1) 0.51 eV and (−1/−2) 0.47 eV below HSE06's conduction-band bottom.", "At a charge of +2, one Ga atom nearby moves 1.4 Å away from the site, and then has 4 S at 2.25 to 2.44 Å, while one other Ga atom moves 0.8 Å away from the site. At a charge of 0, its 2 nearest Ga (at first 2.20 Å away) move about 0.35 Å inwards. At a charge of −2, its 2 nearest Ga (at first 2.20 Å away) move about 0.5 Å inwards."]}, "run_times": {"this_property": ["Our DFT code, r²SCAN DFPT permittivity and Born charges with their ground state (10 atoms, 72 k-points, further k-points of its own for the field's response): 23 s on 16 vCPUs (AMD EPYC).", "Our DFT code, RPA@r²SCAN dielectric matrix at one q-point with its ground state (10 atoms, 4 k-points, 917 empty bands, 150 eV screening cutoff): 17 s on 16 vCPUs (AMD EPYC).", "Our DFT code, DD-RSH-CAM single point (10 atoms, 48 k-points): 87 s on 16 vCPUs (Intel Xeon).", "Our DFT code, DD-RSH-CAM's screened stand-in single point with band energies (10 atoms, 48 k-points, bands at 3 k-points): 78 s on 16 vCPUs (AMD EPYC).", "Our DFT code, r²SCAN single point (10 atoms, 48 k-points): 10 s on 4 vCPUs (AMD EPYC).", "Our DFT code, HSE06 single point with band energies (10 atoms, 48 k-points, bands at 3 k-points): 65 s on 16 vCPUs (AMD EPYC).", "Our DFT code, r²SCAN single point with band energies (10 atoms, 100 k-points, bands at 4 k-points): 10 s on 4 vCPUs (AMD EPYC).", "Our DFT code, r²SCAN DFPT Γ-point phonons, permittivity and Born charges with their ground state (10 atoms, 72 k-points, further k-points of its own for the field's response): 42 s on 16 vCPUs (AMD EPYC).", "pydefect, finite-size charge corrections, 20 runs: 2 to 3 s each on 4 vCPUs, summing to 49 s.", "Its runs, timed or not, include those on the perfect crystal, and the semilocal search for the defect's structures."]}}